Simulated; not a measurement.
{"formula": "Rb3RuOF5", "space_group": "I4mm", "property": "refractive index and optical absorption", "method": {"name": "r²SCAN by independent particles, moved to HSE06's gap, without excitons, local fields, phonons or spin–orbit coupling", "program": "dft", "known_error": "We have no test on magnets, and in our tests on 54 other crystals with direct gaps over 1.2 eV, it missed the refractive index measured below the gap by 3% on average."}, "notes": ["The onsets share the error of HSE06's gap. In our one test on a magnet of a 4d or 5d metal HSE06's gap was about 2 eV wider than the measured one, and in 44 magnetic insulators of 3d metals it missed by 0.7 eV on average.", "The remaining notes are on the crystal's structure and ground state.", "r²SCAN can choose the wrong magnetic order, or give one to a crystal that really has none."], "caution": "Some of these results are doubtful; see the notes after them.", "values": {"refractive_index_at_long_wavelengths": 1.55, "electronic_permittivity": 2.41, "refractive_index_at_589_nm": 1.57, "refractive_index_at_589_nm_by_polarisation": {"across c": 1.52, "along c": 1.67}, "birefringence_at_long_wavelengths": 0.133, "birefringence_at_589_nm": 0.15, "abbe_number": 44, "onset_of_direct_absorption_at_1_per_μm_eV": 3.79, "onset_above_band_gap_eV": 0.49, "onset_of_direct_absorption_at_10_per_μm_eV": 5.88, "direct_absorption_at_589_nm_per_μm": 0, "efficiency_of_an_ideal_solar_cell_0.5_μm_thick_by_direct_absorption_percent": 0.3}, "structure": {"cell": {"a": 6.488, "c": 9.094}, "sites": [["Rb", "2a", 0, 0, 0], ["Rb", "4b", 0, 0.5, 0.2459], ["Ru", "2a", 0, 0, 0.4884], ["O", "2a", 0, 0, 0.2936], ["F", "2a", 0, 0, 0.7127], ["F", "8c", 0.2169, 0.2169, 0.5013]], "relaxed_in": "r²SCAN", "starting_structure": "a calculated one from the Open Quantum Materials Database"}, "ground_state": {"method": "r²SCAN", "program": "dft", "energy_above_hull_meV_per_atom": 36, "magnetic_order": "antiferromagnetic"}, "notes_on_the_results": {"notes": ["Every transition is moved up by 1.75 eV, which makes the least direct gap 3.31 eV, as in HSE06. That is also its band gap.", "The transition across r²SCAN's least direct gap is forbidden or nearly so: its Kane energy 2|p|²/m is under 0.01 eV. The first transition at that point whose mean Kane energy is 1 eV or more lies 2.62 eV higher.", "Direct absorption that is under 1 per μm, but can still matter in a thick piece, begins at the least direct gap of 3.31 eV.", "Up to 10 eV, the mean ε₂, smoothed by 0.1 eV, has 5 peaks, of which the lowest in energy and the most prominent are 0.12 at 3.8 eV, 4.2 at 5.9 eV, 1.1 at 7.3 eV and 3.9 at 9.3 eV.", "The shift exceeds the gap that it corrects, so the strength of the absorption near the edge is uncertain. Where that absorption is strong, the index is uncertain too, even at long wavelengths. In a magnet one shift for all transitions is crude, and those within an ion's own shell, which colour many such crystals, are missing.", "The remaining notes are on the crystal's structure and ground state.", "Without a U, the gap in r²SCAN of a compound with moments on an open d shell can be several times too narrow.", "The ground state leaves out spin–orbit coupling, which is strong on Ru, and can change or remove the moments, and with them the order and any gap."]}, "run_times": {"this_property": ["HSE06 single point (20 atoms, 32 k-points, spin-polarised): 40 s on 16 vCPUs (Intel Xeon).", "r²SCAN single point with independent-particle optics (20 atoms, 96 k-points, 48-point k-mesh for the optics, 169 bands, k·p interpolation between the k-points, spin-polarised): 47 s on 16 vCPUs (Intel Xeon).", "r²SCAN single point with independent-particle optics (20 atoms, 96 k-points, 1 k-point for the optics, 42 empty bands, spin-polarised): 23 s on 16 vCPUs (Intel Xeon).", "Together these used 29 vCPU-minutes."]}}